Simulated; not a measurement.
{"formula": "TaNb", "space_group": "Pm-3m", "property": "orbital make-up of the electronic states", "method": {"name": "r²SCAN, with Löwdin's projections of the states", "program": "our DFT code", "known_error": "In our tests on 61 crystals, our DFT code and VASP agreed within 0.05 eV on a centre and 1 point on a share nine times in ten, but another choice of orbitals often changes a share by 10 to 60% of itself, and typically moves a centre by 0.1 eV, or by 0.3 for an early metal's d and 0.7 for a metal's p."}, "notes": ["Our DFT code projects the states on free atoms' orbitals, made orthogonal by Löwdin's method, and our own script averages over energy, so counts and shares are approximate.", "A shell's centre is the mean energy of the middle 80% of its filled states, over all its element's atoms, and its marks are the means around their 10% and 90% points. Its count includes its share of the bonds, so a formally empty shell has one too.", "Energies are from the Fermi level, and states are counted down to −17 eV. A shell may have gaps between its marks, so its centre is a mean and needn't be a level. Weight in a distant band can pull a mark far out, and the centre too.", "Densities of states are of both spins, and are converged to about 5%, except beside narrow peaks and in dips. Those at the Fermi level are averaged over about 0.1 eV, so beside a steep edge they take in its tail.", "The rest of the states lies in shells that aren't named, such as most elements' outer s, or in no orbital, as between the atoms. Most metals' empty p shells aren't projected on, so their neighbours' counts and shares take in part of that weight.", "These states are calculated without spin–orbit coupling, which would split Ta 5d."], "values": {"filled_shells": {"Ta 5d": {"electrons_per_atom": 3.9, "centre_eV": -1.63, "lower_mark_eV": -3.4, "upper_mark_eV": -0.3}, "Nb 4d": {"electrons_per_atom": 4.3, "centre_eV": -1.69, "lower_mark_eV": -3.6, "upper_mark_eV": -0.3}}, "states_at_the_fermi_level_per_eV_per_atom": 1.33, "mean_states_per_eV_per_atom_in_ranges_from_the_fermi_level": {"−1.5 to 0 eV": 1.53, "−0.3 to 0 eV": 1.77, "0 to 0.3 eV": 1.16, "0 to 1.5 eV": 0.62}, "shares_at_the_fermi_level_percent": {"Nb 4d": 44, "Ta 5d": 41, "the rest": 15}, "states_at_the_fermi_level_per_eV_per_atom_of_its_element": {"Ta 5d": 1.09, "Nb 4d": 1.16}}, "structure": {"cell": {"a": 3.305}, "sites": [["Ta", "1a", 0, 0, 0], ["Nb", "1b", 0.5, 0.5, 0.5]], "relaxed_in": "r²SCAN", "starting_structure": "a calculated one from the Open Quantum Materials Database"}, "ground_state": {"method": "r²SCAN", "program": "our DFT code", "energy_above_hull_meV_per_atom": 11, "magnetic_order": "none"}, "notes_on_the_results": {"notes": ["Within 1.5 eV of the Fermi level the density of states, per eV and atom and averaged over about 0.1 eV, is highest (2.07) at the lower end of that range. Within 1.5 eV of the Fermi level it is lowest (0.33) at +1.25 eV."]}, "run_times": {"this_property": ["Our DFT code, r²SCAN single point with density of states (2 atoms, 11×11×11 k-mesh, 20×20×20 k-mesh for the density of states): 5 s on 4 vCPUs (AMD EPYC)."]}}